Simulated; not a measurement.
{"formula": "Be2B", "space_group": "Fm-3m", "property": "relaxed structure and ground state", "method": {"name": "rev-vdW-DF2", "program": "VASP 6.6.1", "in_general": "The crystal is relaxed with density functional theory in VASP, a plane-wave PAW code, using rev-vdW-DF2, a nonlocal van der Waals functional, with spin. DFT starts from a learned potential's guess (PET-MAD or PET-OMat) where that lies near the starting structure, and from the starting structure too where the guess goes far. A few collinear magnetic orders are tried wherever a moment survives, and the relaxation keeps the starting symmetry unless such an order lowers it. All this is at 0 K, for perfectly ordered crystals, without zero-point energy, spin–orbit coupling or a Hubbard U. VASP gives the energies, forces and stresses, and our own optimiser moves the atoms and the cell, with the stress corrected for the finite cutoff."}, "structure": {"cell": {"a": 4.564}, "sites": [["Be", "8c", 0.25, 0.25, 0.25], ["B", "4a", 0, 0, 0]], "relaxed_in": "rev-vdW-DF2", "starting_structure": "a measured one from the Crystallography Open Database", "before_relaxation": {"space_group": "Fm-3m", "cell": {"a": 4.67}, "sites": [["Be", "8c", 0.25, 0.25, 0.25], ["B", "4a", 0, 0, 0]]}}, "values": {"volume_Å3_per_atom": 7.92, "density_g_per_cm3": 2.01, "formation_energy_eV_per_atom": 0.018, "band_gap_eV": 0.0, "magnetic_order": "none"}, "measured": ["Measured at an unlisted temperature: a = 4.670 Å (Wyckoff, Crystal Structures, volume 1, 1963; COD 9009052). The relaxed volume is 6.7% smaller."], "notes_on_the_results": {"notes": ["Relaxed Be₂B: space group Fm-3m, 3 atoms in the primitive cell, 7.92 Å³ per atom, 2.01 g/cm³", "Neighbours: Be has 4 B at 1.98 Å and 6 Be at 2.28 Å [BeB₄ tetrahedron]. B has 8 Be at 1.98 Å [BBe₈ cube].", "Formation energy: 0.018 eV per atom, from hcp Be (space group P6_3/mmc) and α-rhombohedral B (space group R-3m).", "Magnetism: no moments survive from a start with parallel spins.", "Band gap (rev-vdW-DF2): none, so it is a metal. The density of states at the Fermi level, averaged over about 0.1 eV, is 0.25 per eV per atom."]}, "run_times": {"this_calculation": ["VASP, rev-vdW-DF2 single point (3 atoms, 6×6×6 k-mesh, spin-polarised, light settings): 8 s on 16 vCPUs (Intel Xeon).", "The learned potential PET-OMat, finite-difference Hessian to precondition DFT's relaxation, 2 runs (3 atoms): 9 to 10 s each on 4 vCPUs (AMD EPYC).", "VASP, rev-vdW-DF2 relaxation, 2 runs (3 atoms): 12 s (9×9×9 k-mesh, 2 steps) and 29 s (17×17×17 k-mesh, 3 steps) on 16 vCPUs.", "VASP, rev-vdW-DF2 single point with band energies (3 atoms, 12×12×12 k-mesh, bands at 145 k-points): 15 s on 16 vCPUs (Intel Xeon).", "Together these used 18 vCPU-minutes."]}}